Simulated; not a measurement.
{"formula": "Bi7O5F11", "space_group": "C2", "property": "the gap in a hybrid that is tuned to an exact condition in this crystal", "method": {"name": "an optimally tuned hybrid, starting from the crystal as relaxed in r²SCAN", "program": "Our DFT code; Quantum ESPRESSO 7.5 and the patched development version 8.0dev_s227 for the tuning; Wannier90 4.0.3", "run_in": "an optimally tuned hybrid with spin–orbit coupling", "in_general": "It is a PBE-based variant of Wing et al.'s hybrid (arXiv:2012.03278). Exact exchange has a share 1/ε∞ at long range. At short range it is tuned until removing an electron from a valence Wannier function costs its level's depth. Elements beyond Ni bring spin–orbit coupling. On 16 simple solids' measured cells, ours missed measured gaps by 0.13 eV on average, 0.4 at worst, allowing for omitted zero-point motion. Quantum ESPRESSO gives the energies, Wannier90 the function, pydefect the images' term and our DFT code the bands. Our own scripts find the share and the function's level and spread, and take spin–orbit coupling and off-mesh edges from a simpler hybrid.", "caveats": ["With r²SCAN's permittivity in place of a hybrid's, this version's gaps lay 0.1 eV under the published method's on average in 16 solids, and 0.3 eV under at most."]}, "notes": ["The crystal as relaxed in r²SCAN was calculated, with no atom moved, in a hybrid based on PBE whose share of exact exchange changes smoothly with the distance between electrons, from one value to another, and is half-way at 1.3 Å. That distance, set by a range parameter of 0.2 per bohr, is held fixed. Quantum ESPRESSO and Wannier90 tuned the share, and our DFT code gave the bands.", "None of the solids behind this hybrid's stated error has an element beyond Ba, so its error here may be larger."], "structure": {"cell": {"a": 13.547, "b": 5.536, "c": 9.178, "beta": 95.73}, "sites": [["Bi", "2a", 0, 0, 0], ["Bi", "4c", 0.0693, 0.6078, 0.7119], ["Bi", "4c", 0.1251, 0.0232, 0.4206], ["Bi", "4c", 0.193, 0.5953, 0.1392], ["O", "2b", 0, 0.8096, 0.5], ["O", "4c", 0.0573, 0.8233, 0.2257], ["O", "4c", 0.107, 0.7295, 0.9499], ["F", "2b", 0, 0.3037, 0.5], ["F", "4c", 0.0578, 0.3321, 0.2169], ["F", "4c", 0.1418, 0.972, 0.6918], ["F", "4c", 0.179, 0.2434, 0.981], ["F", "4c", 0.1894, 0.6587, 0.4643], ["F", "4c", 0.2439, 0.9671, 0.2419]], "relaxed_in": "r²SCAN", "starting_structure": "a measured one from the Crystallography Open Database"}, "values": {"band_gap_by_the_optimally_tuned_hybrid_in_eV": 5.33, "excess_of_the_least_direct_gap_over_the_band_gap_by_the_optimally_tuned_hybrid_in_eV": 0.04, "tuned_share_of_exact_exchange_at_short_range_in_%": 21.6, "spread_of_the_Wannier_function_that_it's_tuned_on_in_Å²": 1.05}, "notes_on_the_results": {"notes": ["At long range the share is 25.3%, the inverse of the electronic permittivity, which by perturbation theory in r²SCAN is 3.95, the mean of the principal values 3.67, 3.93 and 4.24.", "The share at short range was tuned on a Wannier function of the topmost isolated valence bands (48 per formula unit). Of the functions nearest to O, which make up 75% of the levels near the valence top, it had the highest mean level in a first trial. Its centre is at O, and its spread is 1.05 Å².", "In exact theory, taking an electron out of the highest filled level costs just that level's depth. A solid's bands are too spread out to show whether a hybrid obeys this, so it is asked of the function. In a cell of 69 atoms, with 0.52 eV added for the hole's periodic images, taking the electron out cost 0.07 eV more than the depth at a share of 20%, and 0.39 eV less than the depth at a share of 30%. A straight line through those gives the tuned share, 21.6%. An error of a tenth in the images' term would move that by 1.1 points.", "Band gap in the tuned hybrid, with spin–orbit coupling: 5.33 eV, indirect, from a point near k = (0.75, 0, 0.33) to a point near k = (0.83, 0, −0.33). At their nearest, the two edges' k-points lie 0.19 Å⁻¹ apart. The least direct gap is 5.37 eV, at a point near k = (0.83, 0, −0.33). Without the coupling the band gap is 5.93 eV, and direct. The change that the coupling makes was found on a coarser k-mesh. Here k is in the reciprocal axes of the conventional cell."]}, "run_times": {"this_calculation": ["Our DFT code, r²SCAN DFPT permittivity and Born charges with their ground state (23 atoms, 30 k-points, further k-points of its own for the field's response): 25 s on 16 vCPUs (AMD EPYC).", "pydefect, image-charge correction: 2 s on 4 vCPUs (AMD EPYC).", "Our DFT code, PBE-based global hybrid single point with band energies, 2 runs (23 atoms): 1.8 min (15 k-points, bands at 8 k-points) and 3.8 min (24 k-points, bands at 6 k-points) on 16 vCPUs.", "Our DFT code, range-separated hybrid single point, 2 runs (23 atoms): 40 s (15 k-points) and 79 s (24 k-points) on 16 vCPUs (AMD EPYC).", "Our DFT code, PBE-based global hybrid+SOC single point with band energies (23 atoms, 15 k-points, bands at 4 k-points): 3.6 min on 32 vCPUs (AMD EPYC)."]}}